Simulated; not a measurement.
{"formula": "Gd2Ti1.5Sn0.5O7", "space_group": "Fd-3m", "property": "random alloy", "of": {"alloy": "Gd2(Ti1-xSnx)2O7", "x": 0.25}, "method": {"name": "r²SCAN on a special quasirandom cell of 88 atoms, at 0 K and without the entropy of mixing; the gap is HSE06's without spin–orbit coupling, from that cell's highest filled level to its lowest empty one", "program": "The DFT code, and icet 4.0 for the arrangement", "known_error": "In our tests on 35 oxides of early transition metals to which it gave over 4 eV, HSE06's gap was always wider than the measured one, mostly an edge of absorption, by 1.0 eV on average."}, "notes": ["The gap is that of one small arrangement, whose outermost levels may lie on a few atoms, so it can differ in a larger cell.", "In our tests two codes' mixing energies differed by up to 1.3 meV per atom, which here would be 0.04 eV in the interaction parameter.", "r²SCAN can choose the wrong magnetic order for an end member, or give one to a crystal that really has none.", "The cell holds only 4 Sn atoms, so it is a rough stand-in for a random alloy.", "The distances are means over each shared site's 6 nearest atoms."], "caution": "Some of these results are doubtful; see the notes after them.", "structure": {"origin_choice": 2, "cell": {"a": 10.254}, "sites": [["Gd", "16c", 0, 0, 0], [{"Ti": 0.75, "Sn": 0.25}, "16d", 0.5, 0.5, 0.5], ["O", "8a", 0.125, 0.125, 0.125], ["O", "48f", 0.4205, 0.125, 0.125]], "relaxed_in": "r²SCAN", "starting_structure": "one between the relaxed Gd2Ti2O7 and Gd2Sn2O7, both begun in the structure of Gd2Ti2O7, which is a calculated one from the Materials Project"}, "values": {"band_gap_eV": 4.72, "mixing_energy_meV_per_atom": 3.9, "interaction_parameter_eV_per_shared_site": 0.114, "formation_energy_eV_per_atom": -3.389, "net_spin_moment_μB_per_atom": 0.0, "mean_sizes_of_spin_moments_in_atomic_spheres_μB": {"Gd": 6.83}, "density_g_per_cm3": 6.87, "volume_Å3_per_atom": 12.25, "volume_above_vegards_law_percent": 0.0, "mean_nearest_neighbour_distances_Å": {"Ti–O": 1.97, "Sn–O": 2.05}}, "ground_state": {"method": "r²SCAN", "program": "dft", "energy_above_hull_meV_per_atom": 4}, "notes_on_the_results": {"notes": ["By a learned potential, Gd2Ti2O7 would distort in this structure and gain 2 meV per atom. Its energy and volume leave that out, while the alloy's cell was free to distort, so the mixing energy may be too low, and the departure from Vegard's law may be the distortion's.", "The cell's spins were started in the antiferromagnetic order that was found for Gd2Ti2O7. No other start was tried, so a lower state may exist, and a real alloy's spins may be disordered. The mixing energy is taken from each end member's own lowest state, which for Gd2Sn2O7 is antiferromagnetic.", "The structure is the supercell's average, in Gd2Ti2O7's symmetry, and the atoms lie up to 0.13 Å from its sites. A learned potential took the relaxation's first steps, and DFT finished it.", "The formation energy is relative to ferromagnetic hcp Gd, grey Sn, ω-Ti (lower in r²SCAN than its usual form) and O₂ molecules."]}, "run_times": {"this_property": ["r²SCAN single point, 4 runs (22 atoms, 4×4×4 k-mesh, spin-polarised): from 10 s to 14 s (both of those: light settings) on 4 vCPUs (AMD EPYC), summing to 47 s.", "r²SCAN single point, 5 runs (spin-polarised): from 10 s (22 atoms, 6×6×6 k-mesh) to 22 s (44 atoms, 32 k-points, light settings) on 16 vCPUs (AMD EPYC), summing to 80 s.", "r²SCAN relaxation (22 atoms, 4×4×4 k-mesh, spin-polarised, 5 steps): 10 s on 16 vCPUs (AMD EPYC).", "r²SCAN single point with band energies, 2 runs (22 atoms, 6×6×6 k-mesh, spin-polarised): 20 s (bands at 8 k-points) and 26 s (bands at 51 k-points) on 16 vCPUs (AMD EPYC).", "The learned potential PET-OMat, first guess at the structure, which DFT may not use (22 atoms): 7 s on 4 vCPUs (Intel Xeon).", "r²SCAN single point, 7 runs (22 atoms, spin-polarised): from 12 s (3×3×3 k-mesh, light settings) to 19 s (4×4×4 k-mesh) on 4 vCPUs, summing to 1.7 min.", "r²SCAN single point, 5 runs (spin-polarised): from 12 s (44 atoms, 32 k-points, light settings) to 4.8 min (88 atoms, 45 k-points) on 16 vCPUs, summing to 5.6 min.", "r²SCAN relaxation, 3 runs (22 atoms, 3×3×3 k-mesh, spin-polarised): from 9 s (2 steps) to 31 s (6 steps) on 4 vCPUs, summing to 67 s.", "r²SCAN relaxation (88 atoms, 12 k-points, spin-polarised, 7 steps): 2.6 min on 16 vCPUs (AMD EPYC).", "r²SCAN single point with band energies, 4 runs (spin-polarised): from 19 s (22 atoms, 5×5×5 k-mesh, bands at 4 k-points) to 7.2 min (88 atoms, 45 k-points, bands at 36 k-points) on 16 vCPUs (Intel Xeon), summing to 15 min.", "The learned potential PET-OMat, relaxations of the shaken end members, with the choice of their supercell (88 atoms): 72 s on 4 vCPUs (AMD EPYC).", "icet and the learned potential PET-OMat, search for a special quasirandom structure, and its relaxation to start DFT from (88 atoms): 51 s on 4 vCPUs (Intel Xeon).", "HSE06 single point with band energies (88 atoms, 8 k-points, bands at 2 k-points, spin-polarised): 5.4 min on 32 vCPUs (Intel Xeon).", "Together these used 10 vCPU-hours.", "Its runs, timed or not, include those on its pure end members."]}}